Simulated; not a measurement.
{"formula": "AgCuZnSnSe4", "space_group": "I-4", "property": "point defect", "of": {"defect": "Sb on Sn's site"}, "method": {"name": "HSE06 supercell at one k-point, with the atoms held where r²SCAN+rVV10 left them after a search in PBEsol, and corrected for its size", "program": "VASP 6.6.1, with our DFT code for the band gap and the permittivities, and pydefect 0.10.1 for the correction", "known_error": "Twenty donors' levels were 0.13 eV from measured ones on average, but the eight deeper than 0.1 eV were 0.3 off and the worst 1.2."}, "notes": ["Charges from +1 to −1 were calculated, in a supercell of 48 atoms whose images lie 10.8 Å apart. There, at one mean-value k-point, away from Γ, VASP relaxed eleven defect structures with PBEsol, and then, with r²SCAN+rVV10, the best at each charge that the defect held. A relaxation stops, often at its first step in the second functional, once it is predicted to gain under 4 meV more in the first or 8 meV in the second, and that gain is counted. One that runs out of steps may have up to 50 meV left. The size correction (after Kumagai and Oba) uses a static permittivity of 12.4 to 12.9 by axis, from our DFT code's perturbation theory with r²SCAN. That functional gives this crystal a direct gap of only 0.13 eV, so the permittivity is a rough one, from a coarse k-mesh that avoids the points of high symmetry.", "Only the nearest neighbours are listed, so longer bonds may be left out.", "The remaining notes are on the crystal's structure and ground state.", "r²SCAN+rVV10 puts Cu's and Ag's filled d levels too high, so such a compound's gap is typically 0.6 to 1.1 eV too narrow, and can close."], "caution": "Some of these results are doubtful; see the notes after them.", "values": {"host_band_gap_eV": 0.79, "stable_charges": [1, 0], "transition_levels": [{"charges": "+1/0", "above_valence_band_eV": 0.51, "below_conduction_band_eV": 0.28}]}, "structure": {"cell": {"a": 5.804, "c": 11.531}, "sites": [["Ag", "2a", 0, 0, 0], ["Cu", "2c", 0, 0.5, 0.25], ["Zn", "2b", 0, 0, 0.5], ["Sn", "2d", 0, 0.5, 0.75], ["Se", "8g", 0.2257, 0.2497, 0.3727]], "relaxed_in": "r²SCAN+rVV10", "starting_structure": "a calculated one from the Open Quantum Materials Database"}, "ground_state": {"method": "r²SCAN+rVV10", "program": "our DFT code", "energy_above_hull_meV_per_atom": 21, "magnetic_order": "none"}, "notes_on_the_results": {"notes": ["VASP then ran HSE06 on three of the defect's structures and on the perfect cell, with the atoms held. Those are the states that were stable in r²SCAN or might become so, and the hybrid hasn't tested any other charge. The valence-band top is the perfect cell's highest level, moved by r²SCAN's step from its k-point to the true top, and the gap of 0.8 eV is HSE06's by our DFT code. These values leave out spin–orbit coupling, which narrows the ground state's gap by 0.04 eV.", "As the Fermi level rises through the gap, the defect's charge goes from +1 to 0. (+1/0) lies 0.51 eV above the valence-band top and 0.28 eV below the conduction-band bottom. No negative state was found to be stable in the gap (though the crossing (0/−1) lies only 0.18 eV inside the conduction band).", "Counting from the valence-band top, the study from r²SCAN+rVV10's energies, in the same gap, has (+1/0) at 0.47 eV.", "At a charge of +1, it has 4 Se at 2.59 Å, where Sn had 4 Se at 2.58 Å. At a charge of 0, with one unpaired electron and 74% of the atoms' spin on four Se and one Sb, it has 4 Se at 2.66 Å, where Sn had 4 Se at 2.58 Å.", "Not every starting structure settled in the search for a distortion that traps an electron at a charge of +1, so a lower state at a charge of 0 may have been missed."]}, "run_times": {"this_property": ["Our DFT code, r²SCAN single point, 2 runs (8 atoms): 15 s (200 k-points) and 30 s (4×4×4 k-mesh) on 4 vCPUs.", "Our DFT code, r²SCAN single point with band energies, 4 runs (8 atoms): from 11 s (5×5×5 k-mesh, bands at 4 k-points) to 27 s (128 k-points, bands at 97 k-points) on 4 vCPUs (Intel Xeon 6975P-C), summing to 64 s.", "Our DFT code, HSE06 single point with band energies, 2 runs (8 atoms, 75 k-points): 46 s (bands at 3 k-points) and 68 s (bands at 1 k-point) on 16 vCPUs (AMD EPYC).", "Our DFT code, HSE06 single point (8 atoms, 75 k-points): 39 s on 16 vCPUs (AMD EPYC).", "Our DFT code, r²SCAN DFPT permittivity and Born charges with their ground state (8 atoms, 4×4×4 k-mesh): 11 min on 4 vCPUs (Intel Xeon 6975P-C).", "Our DFT code, r²SCAN DFPT Γ-point phonons with their ground state (8 atoms, 4×4×4 k-mesh): 23 min on 4 vCPUs (AMD EPYC 9R45).", "pydefect, finite-size charge corrections, 12 runs: 2 to 3 s each on 4 vCPUs (AMD EPYC), summing to 33 s.", "Its runs, timed or not, include those on the perfect crystal, and the semilocal search for the defect's structures."]}}